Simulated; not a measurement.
{"formula": "Mn3Co5", "space_group": "Cmmm", "property": "plasma frequency and Fermi velocity", "method": {"name": "r²SCAN", "program": "The DFT code and BoltzTraP2 26.3.1", "known_error": "In our tests on 28 metals, its plasma frequencies missed the measured ones by 13% in the median and were mostly too high, most of all in the magnets Fe and FeSn, at 1.7 and 2.6 times the measured."}, "notes": ["BoltzTraP2 interpolated the bands from 6540 irreducible k-points. The sums over the Fermi surface are at 300 K, without spin–orbit coupling. The plasma frequency is Drude's, unscreened. All electrons are taken to have one mean free path λ, which isn't calculated. Correlations that make electrons heavier are left out.", "These are the figures of the magnetic order that is given, and can change much with that order.", "The remaining notes are on the crystal's structure and ground state.", "r²SCAN puts the magnetic metals Cr, Fe and Co too low in energy beside many of their compounds, so one that has been made can seem unstable, most of all where that element is among its competing phases.", "r²SCAN can give a metal moments that are too large, or that the real one lacks, and can choose the wrong order.", "r²SCAN's large moments on Mn made several metals' volumes over 5% too large in our tests."], "values": {"plasma_frequency_eV": 4.08, "rms_fermi_velocity_1e5_m_per_s": 4.22, "resistivity_times_mean_free_path_1e-16_ohm_m2": 15.1, "lowest_plasma_frequency_eV": 4.01, "highest_plasma_frequency_eV": 4.15, "resistivity_times_mean_free_path_along_best_axis_1e-16_ohm_m2": 14.4, "resistivity_times_mean_free_path_along_worst_axis_1e-16_ohm_m2": 15.5, "spin_polarisation_of_current_percent": 87}, "structure": {"cell": {"a": 5.707, "b": 8.064, "c": 4.033}, "sites": [["Mn", "2a", 0, 0, 0], ["Mn", "4j", 0, 0.2455, 0.5], ["Co", "2b", 0.5, 0, 0], ["Co", "4e", 0.25, 0.25, 0], ["Co", "4h", 0.2601, 0, 0.5]], "relaxed_in": "r²SCAN", "starting_structure": "a calculated one from the Alexandria database"}, "ground_state": {"method": "r²SCAN", "program": "dft", "energy_above_hull_meV_per_atom": 18, "magnetic_order": "ferromagnetic"}, "notes_on_the_results": {"notes": ["The plasma frequency is 4.15 eV along a, 4.08 along b and 4.01 along c, with a root mean square of 4.08.", "The resistivity times λ is 14.4 × 10⁻¹⁶ Ω m² along a, 15.5 along b and 15.5 along c, with a harmonic mean of 15.1.", "The mean plasma frequency is 3.95 eV for the majority spin and 1.02 eV for the minority spin, which add in squares. In these sums the two spins have 0.33 and 0.08 states per eV and atom, with root-mean-square velocities of 4.56 and 2.36 × 10⁵ m/s. With one relaxation time, the current's spin polarisation is 87%, in favour of the majority spin."]}, "run_times": {"this_property": ["r²SCAN single point with band energies, 30 runs (8 atoms, 864 k-points, spin-polarised): from 16 s (bands at 144 k-points) to 34 s (bands at 436 k-points) on 16 vCPUs (AMD EPYC), summing to 12 min.", "BoltzTraP2, band interpolation and Boltzmann transport, 4 runs (8 atoms): from 14 s (15 bands, 144 irreducible k-points) to 38 s (16 bands, 2,389 irreducible k-points) on 4 vCPUs (AMD EPYC), summing to 86 s.", "BoltzTraP2, band interpolation and Boltzmann transport (8 atoms, 16 bands, 6,540 irreducible k-points): 2.7 min on 32 vCPUs (Intel Xeon).", "Together these used 4.8 vCPU-hours."]}}